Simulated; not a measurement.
{"formula": "La2ZnSn2", "space_group": "C2/m", "property": "Mössbauer parameters", "of": {"nucleus": "119Sn"}, "method": {"name": "r²SCAN", "program": "dft", "known_error": "In our tests its isomer shifts missed 27 measured ones by 0.12 mm/s on average, and its splittings were typically a quarter off, and too large for tin(II)."}, "notes": ["The parameters are for atoms at rest. Velocities are for the γ ray of 23.87 keV. The splitting has the sign of eQVzz, for the excited level's tabulated quadrupole moment Q of −132 mb (Stone, IAEA, INDC(NDS)-0833, 2021). A site's number counts its element's sites in the structure's order.", "The isomer shift is against CaSnO₃ or SnO₂, from the density at the nucleus by a straight line that is fitted to the measured shifts of 27 sites. How well it ranks similar crystals hasn't been tested.", "Spin–orbit coupling is left out, which can move the gradients at and beside Sn. In our tests it moved some heavy elements' by next to nothing, and Bi's in Bi₂Se₃ by over half.", "Where the asymmetry is near 1, the signs and Vzz's axis say little."], "values": {"sites": {"Sn1": {"isomer_shift_mm_per_s": 1.86, "quadrupole_splitting_mm_per_s": -1.0, "Vzz_1e21_V_per_m2": 11.3, "asymmetry": 0.66, "Vzz_axis": "towards a neighbouring Sn"}, "Sn2": {"isomer_shift_mm_per_s": 1.92, "quadrupole_splitting_mm_per_s": -1.4, "Vzz_1e21_V_per_m2": 15.3, "asymmetry": 0.83, "Vzz_axis": "along c (towards a neighbouring Sn)"}}, "mean_isomer_shift_mm_per_s": 1.89}, "structure": {"cell": {"a": 12.041, "b": 4.692, "c": 11.76, "beta": 120.63}, "sites": [["La", "4i", 0.0613, 0, 0.3535], ["La", "4i", 0.1895, 0, 0.0759], ["Zn", "4i", 0.2238, 0, 0.7255], ["Sn", "4i", 0.3625, 0, 0.4153], ["Sn", "4i", 0.4896, 0, 0.8703]], "relaxed_in": "r²SCAN", "starting_structure": "a calculated one from the Alexandria database"}, "ground_state": {"method": "r²SCAN", "program": "dft", "energy_above_hull_meV_per_atom": 55, "magnetic_order": "none"}, "notes_on_the_results": {"notes": ["By Löwdin's projections, Sn1's valence shell holds 1.43 s and 3.23 p electrons, of which the p orbital along the axis of Vzz holds 0.91 electrons, and the two across it 1.16 each on average; Sn2's valence shell holds 1.41 s and 3.10 p electrons, of which the p orbital along the axis of Vzz holds 0.87 electrons, and the two across it 1.12 each on average. These counts move charge from anions to cations, so they compare only between sites with like neighbours, and to about 0.03 electron. In our tests such counts followed large changes of a gradient, but not always those of about 10%. In a few test crystals an s electron was worth about +3.6 mm/s of shift, and a p electron −0.4."]}, "run_times": {"this_property": ["r²SCAN single point with electric field gradients, 2 runs (10 atoms): 33 s (1,512 k-points) and 37 s (800 k-points) on 16 vCPUs (AMD EPYC).", "r²SCAN single point (10 atoms, 384 k-points): 25 s on 16 vCPUs (AMD EPYC).", "Together these used 25 vCPU-minutes."]}}